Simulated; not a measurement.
{"property": "hyperfine couplings of a paramagnetic defect, as ESR and ENDOR would see them", "host": "rutile SnO₂", "formula": "SnO2", "defect": "Ga on a site of Sn next to an interstitial H", "symbol": "Ga_Sn–H_i", "charge": 1, "spin_S": "1/2", "method": "Every coupling is calculated by DFT, and not measured, in the plane-wave PAW program VASP 6.6.1 (a patched build), with the tensors as in Szász, Hornos, Marsman and Gali (Phys. Rev. B 88, 075202). Each is under its method's name: the screened hybrid HSE06; DD-PBE0, an unscreened hybrid with a share of 1/ε∞ = 0.243 of exact exchange (with ε∞ from r²SCAN in our DFT code); the meta-GGA r²SCAN; or the GGA PBEsol. With less exact exchange a trapped carrier tends to spread further. The cell has 120 sites, on r²SCAN's lattice from our DFT code, with the Γ point alone, a cutoff of 405 eV and the PAW files Ga_d_GW, H, O and Sn_d_GW. The starting structure and the spin came from an earlier search over sites, shapes and spins, in r²SCAN and HSE06 in our DFT code. HSE06 relaxed it at that spin, aiming at forces under 0.05 eV/Å. Each method was then made self-consistent at that one structure and spin, from HSE06's orbitals. The contact term includes VASP's perturbative term for the core's polarisation at O, which VASP finds with a GGA's potential in every method. It leaves out the frozen core's polarisation at Ga and Sn. The calculation is scalar-relativistic, with no spin–orbit coupling, and so has no g shift and no orbital term. It has no vibrations either. Nuclear spins, moments and abundances are from EasySpin's table, after Stone (IAEA INDC(NDS)-0658 and 0650).", "lab_check": "For nuclei other than transition-metal guests' own, the method passed its check against 73 measured couplings of 45 centres: HSE06's median error in a coupling's size was 7%, with 65 within 30%. DD-PBE0's was 7%, r²SCAN's 10% and PBEsol's 19%. HSE06's median error in 16 measured quadrupole couplings' sizes was 8%, and 58 of 71 centres had the point group of their source's model. Signs weren't checked, and many of the measured values were read from abstracts or from others' tables. Another 8 measured centres have no finished calculation.", "known_error": "In tests in HSE06 on a few centres, the largest coupling of the atom with the most spin changed by up to 7% in a cell twice as large (5 centres, in SiC, AlN, Si₃N₄ and HfO₂), by up to 3% with a higher cutoff and finer grids (9 centres), and by under 1% when relaxed further (10). In the first two of those tests, weaker couplings changed by up to 11% and 6%. All of those were at the Γ point. For five more centres in smaller cells of InGaZnO₄, In₂O₃ and ZnO, three of them at a mean-value point, the higher cutoff and finer grids changed none by over 4%. In narrower gaps the spin reaches further, and the errors are larger: for Se⁺ in Si, in PBEsol, 512 sites on a mesh changed the nearest Si's coupling by about 20%, and a weaker one by over a factor of two. Each PAW file was tested on a few small radicals or free ions, against all-electron X2C in PySCF in the same functional, with the coupling's operator by our own code. Each isotope below has VASP's error in a for the worst test with s-like spin, and for the worst with pure p or d spin, whose a comes from polarisation alone, where there was such a test. Those errors are percentages of the all-electron HSE06 value, and a positive one lies on the side away from zero. With p or d spin, much of r²SCAN's and PBEsol's difference from HSE06 in a is this error in the core's treatment, so b and the atoms' spins compare the functionals more fairly. The field gradients weren't tested in that way. Quadrupole couplings of B, Zn, Ga, Ge and In may be somewhat off. Searching 61 defects again, with three times the random moves, found a lower state at 7 of their 183 stable charges (4%).", "definitions": "Couplings are for H = S·A·I, with the state's whole spin S, and include the sign of the isotope's magnetic moment. The isotropic part a is the contact term. The axial part b is half of the dipolar principal value of largest size, so an axial tensor has a + 2b along its axis and a − b across it. At g = 2, 28.0 MHz splits a line by 1 mT. Vzz is the electric field gradient's principal value of largest size, and η is |Vxx − Vyy|/|Vzz|. In the methods other than HSE06, b and Vzz are from the principal values whose axes lie nearest to HSE06's. An atom's spin is the net spin, in electrons, of all the space that is nearer to it than to any other atom, so a vacancy's is shared among its neighbours. The parts by angular momentum are those within its PAW sphere, which misses much of a diffuse orbital and can take in some of a neighbour's. Places are in Å from the defect's middle. They and the axes are in the Cartesian frame of the primitive cell below. A small v is a vacancy.", "structure_in_HSE06": {"in_words": "One Ga lies 0.31 Å from a 6-fold site of Sn, with 6 O at 1.88 to 2.25 Å and 1 H at 2.43 Å. One H lies between the sites, with 1 O at 0.98 Å. Those two atoms are 2.43 Å apart.", "atoms_as_element_x_y_z_spin": ["Ga 1.19 -0.23 0.03 -0.01", "H -1.19 0.23 -0.03 0.00", "O -0.64 1.03 -0.09 0.01", "O 2.37 -1.69 -0.08 0.02", "O 1.84 0.73 1.52 0.00", "O 1.79 0.68 -1.59 0.00", "O 0.04 -1.10 1.45 0.00", "O -2.33 -1.58 -0.10 0.01", "O 0.00 -1.18 -1.63 0.91", "O -2.94 0.70 1.51 0.00", "O -2.94 0.72 -1.66 0.00", "Sn -1.53 2.20 1.58 0.00", "Sn -1.52 2.21 -1.71 0.00", "Sn -3.92 -0.22 -0.08 0.00"]}, "spin_on_all_atoms_by_element": {"HSE06": {"Ga": -0.01, "H": 0.0, "O": 1.02, "Sn": -0.01}, "DD-PBE0": {"Ga": -0.01, "H": 0.0, "O": 1.02, "Sn": -0.01}, "r²SCAN": {"Ga": -0.01, "H": 0.0, "O": 1.03, "Sn": -0.02}, "PBEsol": {"Ga": 0.0, "H": 0.0, "O": 1.03, "Sn": -0.03}}, "isotopes": {"⁶⁹Ga": {"I": "3/2", "γ/2π_MHz/T": 10.248, "Q_barn": 0.171, "natural_abundance_percent": 60.108, "tests_on_radicals": {"with s-like spin": {"all_electron_a_in_HSE06_MHz": 1783, "VASP's_error_percent": {"HSE06": -1, "r²SCAN": -3, "PBEsol": 0}}, "with pure p spin": {"all_electron_a_in_HSE06_MHz": -310, "VASP's_error_percent": {"HSE06": 22, "r²SCAN": 31, "PBEsol": 5}}, "VASP's_error_in_b_in_HSE06_percent": -2}}, "¹H": {"I": "1/2", "γ/2π_MHz/T": 42.577, "natural_abundance_percent": 99.9885, "tests_on_radicals": {"with s-like spin": {"all_electron_a_in_HSE06_MHz": 1440, "VASP's_error_percent": {"HSE06": 0, "r²SCAN": 1, "PBEsol": 0}}}}, "¹⁷O": {"I": "5/2", "γ/2π_MHz/T": -5.774, "Q_barn": -0.0256, "natural_abundance_percent": 0.038, "tests_on_radicals": {"with s-like spin": {"all_electron_a_in_HSE06_MHz": -275, "VASP's_error_percent": {"HSE06": 3, "r²SCAN": 15, "PBEsol": 6}}, "with pure p spin": {"all_electron_a_in_HSE06_MHz": -58.8, "VASP's_error_percent": {"HSE06": 5, "r²SCAN": 69, "PBEsol": 19}}, "VASP's_error_in_b_in_HSE06_percent": 2}}, "¹¹⁹Sn": {"I": "1/2", "γ/2π_MHz/T": -15.966, "natural_abundance_percent": 8.59, "tests_on_radicals": {"with s-like spin": {"all_electron_a_in_HSE06_MHz": -4108, "VASP's_error_percent": {"HSE06": -2, "r²SCAN": -3, "PBEsol": 4}}, "with pure p spin": {"all_electron_a_in_HSE06_MHz": -1134, "VASP's_error_percent": {"HSE06": -9, "r²SCAN": -22, "PBEsol": 8}}, "VASP's_error_in_b_in_HSE06_percent": 0}}}, "about_the_shells": "No symmetry was imposed on the runs. The approximate point group has those of the crystal's operations that keep the nearby atoms within 0.07 Å (0.2 Å in a flexible network, if its bonds match), and the main spins and their couplings within 15%, in HSE06 or on a mesh if one was run. Spins and tensors are averaged over it, since the supercell and its k-point often have less symmetry than the defect. Where they split like nuclei by more than that, the group found is too low. A shell is the nuclei of one element that lie about as far from the defect's middle and whose principal values match within about 5% of the largest, by symmetry or by chance. Its values are their mean, and its place, neighbours and axis are those of one of them. Only the defect's own atoms, those with the most spin and the most strongly coupled are given, and none that lies nearly as close to the defect's image in the next cell. The values are for one frozen structure, whose spin can be gathered on fewer atoms than ESR finds. A real centre that hops or tunnels between like distortions shows their average, and one on another of the host's sites may differ.", "approximate_point_group": "C1", "shells": [{"nucleus": "⁶⁹Ga", "count": 1, "role": "the defect's own", "place_Å": "1.19 -0.23 0.03", "from_the_nearest_atom_with_the_most_spin_Å": 2.25, "neighbours": "6 O at 1.88 to 2.25 Å", "spin_on_each_atom": {"HSE06": -0.005, "DD-PBE0": -0.005, "r²SCAN": -0.005, "PBEsol": -0.004}, "spin_in_its_sphere_in_HSE06": {"s": -0.001, "p": -0.003, "d": -0.001}, "isotropic_a_MHz": {"HSE06": -18.5, "DD-PBE0": -18.3, "r²SCAN": -23.2, "PBEsol": -27.0}, "axial_b_MHz": {"HSE06": 0.36, "DD-PBE0": 0.36, "r²SCAN": 0.41, "PBEsol": 0.26}, "principal_values_in_HSE06_MHz": [-19.2, -18.5, -17.8], "quadrupole_coupling_eQVzz/h_MHz": {"HSE06": 21.1, "DD-PBE0": 21.1, "r²SCAN": 19.3, "PBEsol": 17.2}, "η_in_HSE06": 0.55}, {"nucleus": "¹H", "count": 1, "role": "the defect's own", "place_Å": "-1.19 0.23 -0.03", "from_the_nearest_atom_with_the_most_spin_Å": 2.45, "neighbours": "1 O at 0.98 Å", "spin_on_each_atom": {"HSE06": 0.002, "DD-PBE0": 0.002, "r²SCAN": 0.001, "PBEsol": 0.001}, "isotropic_a_MHz": {"HSE06": 0.23, "DD-PBE0": 0.23, "r²SCAN": 0.7, "PBEsol": 0.84}, "axial_b_MHz": {"HSE06": 4.86, "DD-PBE0": 4.85, "r²SCAN": 3.73, "PBEsol": 2.3}, "principal_values_in_HSE06_MHz": [9.96, -5.79, -3.47], "axis_of_b_in_HSE06": "-0.46 0.54 0.71"}, {"nucleus": "¹⁷O", "count": 1, "role": "the one with the most spin in HSE06", "place_Å": "0.00 -1.18 -1.63", "neighbours": "2 Sn at 2.18 Å, 1 Ga at 2.25 Å and 1 H at 2.45 Å", "spin_on_each_atom": {"HSE06": 0.91, "DD-PBE0": 0.908, "r²SCAN": 0.719, "PBEsol": 0.451}, "spin_in_its_sphere_in_HSE06": {"s": 0.013, "p": 0.722}, "isotropic_a_MHz": {"HSE06": -51.5, "DD-PBE0": -51.0, "r²SCAN": -84.2, "PBEsol": -16.8}, "core's_part_of_a_in_HSE06_MHz": 115, "axial_b_MHz": {"HSE06": -133, "DD-PBE0": -133, "r²SCAN": -106, "PBEsol": -63.8}, "principal_values_in_HSE06_MHz": [-317, 81.6, 80.8], "axis_of_b_in_HSE06": "-0.69 0.72 0.03", "quadrupole_coupling_eQVzz/h_MHz": {"HSE06": -13.8, "DD-PBE0": -13.8, "r²SCAN": -9.56, "PBEsol": -2.92}, "η_in_HSE06": 0.19}, {"nucleus": "¹¹⁹Sn", "count": 1, "place_Å": "-1.57 -2.69 -1.67", "from_the_nearest_atom_with_the_most_spin_Å": 2.18, "neighbours": "6 O at 2.00 to 2.18 Å", "spin_on_each_atom": {"HSE06": -0.006, "DD-PBE0": -0.006, "r²SCAN": -0.007, "PBEsol": -0.005}, "spin_in_its_sphere_in_HSE06": {"s": -0.003, "p": -0.006, "d": -0.003, "f": 0.001}, "isotropic_a_MHz": {"HSE06": 113, "DD-PBE0": 113, "r²SCAN": 129, "PBEsol": 134}, "axial_b_MHz": {"HSE06": 4.83, "DD-PBE0": 4.77, "r²SCAN": 4.6, "PBEsol": 2.95}, "principal_values_in_HSE06_MHz": [123, 110, 107], "axis_of_b_in_HSE06": "0.73 0.69 0.01"}, {"nucleus": "¹¹⁹Sn", "count": 1, "place_Å": "0.98 -0.14 -3.28", "from_the_nearest_atom_with_the_most_spin_Å": 2.18, "neighbours": "6 O at 2.02 to 2.18 Å", "spin_on_each_atom": {"HSE06": -0.006, "DD-PBE0": -0.006, "r²SCAN": -0.007, "PBEsol": -0.005}, "spin_in_its_sphere_in_HSE06": {"s": -0.003, "p": -0.006, "d": -0.003, "f": 0.001}, "isotropic_a_MHz": {"HSE06": 109, "DD-PBE0": 109, "r²SCAN": 126, "PBEsol": 142}, "axial_b_MHz": {"HSE06": 6.03, "DD-PBE0": 5.96, "r²SCAN": 5.58, "PBEsol": 3.65}, "principal_values_in_HSE06_MHz": [121, 106, 99.7], "axis_of_b_in_HSE06": "-0.55 -0.56 0.62"}, {"nucleus": "¹¹⁹Sn", "count": 1, "place_Å": "3.28 -2.61 1.53", "from_the_nearest_atom_with_the_most_spin_Å": 4.77, "neighbours": "6 O at 2.06 to 2.07 Å", "spin_on_each_atom": {"HSE06": 0.0, "DD-PBE0": 0.0, "r²SCAN": 0.0, "PBEsol": -0.001}, "isotropic_a_MHz": {"HSE06": 14.0, "DD-PBE0": 13.8, "r²SCAN": 27.3, "PBEsol": 27.1}, "axial_b_MHz": {"HSE06": -0.82, "DD-PBE0": -0.83, "r²SCAN": -0.5, "PBEsol": -0.2}, "principal_values_in_HSE06_MHz": [14.8, 14.7, 12.3], "axis_of_b_in_HSE06": "0.55 -0.44 0.70"}, {"nucleus": "¹¹⁹Sn", "count": 1, "place_Å": "3.26 2.16 -1.66", "from_the_nearest_atom_with_the_most_spin_Å": 4.67, "neighbours": "6 O at 2.06 to 2.08 Å", "spin_on_each_atom": {"HSE06": -0.001, "DD-PBE0": -0.001, "r²SCAN": -0.001, "PBEsol": -0.001}, "isotropic_a_MHz": {"HSE06": 13.4, "DD-PBE0": 13.3, "r²SCAN": 22.3, "PBEsol": 29.5}, "axial_b_MHz": {"HSE06": 0.38, "DD-PBE0": 0.38, "r²SCAN": 0.48, "PBEsol": 0.4}, "principal_values_in_HSE06_MHz": [14.1, 13.0, 13.0], "axis_of_b_in_HSE06": "0.72 0.69 -0.04"}, {"nucleus": "¹¹⁹Sn", "count": 1, "place_Å": "-1.53 2.20 1.58", "from_the_nearest_atom_with_the_most_spin_Å": 4.9, "neighbours": "6 O at 2.03 to 2.22 Å", "spin_on_each_atom": {"HSE06": 0.0, "DD-PBE0": 0.0, "r²SCAN": 0.0, "PBEsol": 0.0}, "isotropic_a_MHz": {"HSE06": 12.8, "DD-PBE0": 12.6, "r²SCAN": 18.4, "PBEsol": 13.5}, "axial_b_MHz": {"HSE06": -0.65, "DD-PBE0": -0.66, "r²SCAN": -0.52, "PBEsol": -0.41}, "principal_values_in_HSE06_MHz": [13.4, 13.3, 11.5], "axis_of_b_in_HSE06": "-0.40 0.64 0.65"}], "agreement_between_methods": {"about": "Each is against HSE06. The overlap is 1 − Σ|s − s′|/Σ(|s| + |s′|) over all atoms, and is 1 where their spins are the same. The counts and the mean are over the shells above that have a principal value of 5 MHz or more in HSE06, and the mean is of the changes' sizes, in the principal value whose axis lies nearest to that of HSE06's largest. DD-PBE0 has nearly HSE06's share of exact exchange in this host, so their agreement is little test.", "DD-PBE0": {"overlap_of_the_atoms'_spins": 1.0, "shells_with_the_same_sign_of_a": "8 of 8", "same_strongest_shell": true, "mean_change_in_the_largest_principal_value_percent": 0}, "r²SCAN": {"overlap_of_the_atoms'_spins": 0.8, "shells_with_the_same_sign_of_a": "8 of 8", "same_strongest_shell": true, "mean_change_in_the_largest_principal_value_percent": 34}, "PBEsol": {"overlap_of_the_atoms'_spins": 0.55, "shells_with_the_same_sign_of_a": "8 of 8", "same_strongest_shell": false, "mean_change_in_the_largest_principal_value_percent": 48}}, "host_crystal": {"space_group": "P4_2/mnm", "primitive_cell_Å": ["0.0000 0.0000 3.2007", "4.7596 0.0000 0.0000", "0.0000 4.7596 0.0000"], "supercell_matrix": [[-2, 2, -1], [2, -1, -2], [-2, -2, 1]], "nearest_image_Å": 12.4}, "run_times": ["a rough start in PBEsol or PBEsol+U, an HSE06 relaxation, and the couplings in HSE06 and then in the three other methods, in VASP (121 atoms): 8,440 s on 16 vCPUs (AMD EPYC)."]}